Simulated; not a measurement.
{"formula": "CmMnSbO", "space_group": "P4/nmm", "property": "band gap", "method": {"name": "HSE06, without phonons or spin–orbit coupling", "program": "dft", "known_error": "We have no test on such magnets, and in our tests on four magnetic dioxides of actinides HSE06 missed the measured gap by 0.3 eV on average."}, "notes": ["HSE06 can hold up moments and open a false gap in a compound that is really a metal, as many with one d electron or a mixed valence are.", "HSE06 with spin–orbit coupling isn't set up here for magnets.", "Spin–orbit coupling, which is left out, may change this gap.", "The remaining notes are on the crystal's structure and ground state.", "Nearly all the compounds of Cm from which the hull is built are copies of like elements' compounds, so a missing competing phase is likelier than usual.", "r²SCAN can choose the wrong magnetic order, or give one to a crystal that really has none."], "caution": "The crystal's structure or ground state is in some doubt; see the notes after the results.", "values": {"band_gap_eV": 0.95, "gap_type": "indirect", "valence_top_at": "Γ", "conduction_bottom_at": "M", "least_direct_gap_eV": 1.33, "least_direct_gap_at": "Γ", "band_gap_with_spin_orbit_eV": null}, "structure": {"origin_choice": 2, "cell": {"a": 4.138, "c": 9.503}, "sites": [["Cm", "2c", 0.25, 0.25, 0.3833], ["Mn", "2a", 0.75, 0.25, 0], ["Sb", "2c", 0.25, 0.25, 0.8153], ["O", "2b", 0.75, 0.25, 0.5]], "relaxed_in": "r²SCAN", "starting_structure": "a guess, made by putting other elements into another crystal's structure, with its cell estimated from like compounds, by learned potentials and a fit to DFT's volumes"}, "ground_state": {"method": "r²SCAN", "program": "dft", "energy_above_hull_meV_per_atom": 0, "band_gap_eV": 0.5, "band_gap_with_spin_orbit_eV": 0.41, "magnetic_order": "antiferromagnetic", "kind_of_order_is_decided_in_this_method": false}, "notes_on_the_results": {"notes": ["The remaining notes are on the crystal's structure and ground state.", "Its orders lie further apart than couplings of spins could put them, mostly by their fillings of the 5f orbitals, so the order is in doubt."]}, "run_times": {"this_property": ["HSE06 single point with band energies (8 atoms, 75 k-points, bands at 5 k-points, spin-polarised): 3.5 min on 16 vCPUs (Intel Xeon).", "PBEsol+U single point (8 atoms, 18 k-points, spin-polarised): 12 s on 4 vCPUs (Intel Xeon).", "HSE06 single point (8 atoms, 75 k-points, spin-polarised): 2.8 min on 16 vCPUs (Intel Xeon).", "Together these used 1.7 vCPU-hours."]}}